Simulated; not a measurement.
{"formula": "Ag6TeS2", "space_group": "C2/c", "property": "orbital make-up of the electronic states", "method": {"name": "r²SCAN, with Löwdin's projections of the states", "program": "our DFT code", "known_error": "In our tests on 61 crystals, our DFT code and VASP agreed within 0.05 eV on a centre and 1 point on a share nine times in ten, but another choice of orbitals often changes a share by 10 to 60% of itself, and typically moves a centre by 0.1 eV, or by 0.3 for an early metal's d and 0.7 for a metal's p."}, "notes": ["Our DFT code projects the states on free atoms' orbitals, made orthogonal by Löwdin's method, and our own script averages over energy, so counts and shares are approximate.", "A shell's centre is the mean energy of the middle 80% of its filled states, over all its element's atoms, and its marks are the means around their 10% and 90% points. Its count includes its share of the bonds, so a formally empty shell has one too.", "Energies are from the valence-band top, and states are counted down to −12 eV, or −17 for Te 5s, Te 5p and S 3p. A shell may have gaps between its marks, so its centre is a mean and needn't be a level. Weight in a distant band can pull a mark far out, and the centre too.", "The shares of the highest filled and the lowest empty state are means over any states that are degenerate with them. Those within 0.3 eV can differ, since a flatter band nearby can outweigh that state.", "These states are calculated without spin–orbit coupling, which would split Te 5p.", "The remaining notes are on the crystal's structure and ground state.", "r²SCAN puts Cu's and Ag's filled d levels too high, so such a compound's gap is typically 0.6 to 1.1 eV too narrow, and can close."], "caution": "Some of these results are doubtful; see the notes after them.", "values": {"filled_shells": {"Ag 4d": {"electrons_per_atom": 9.8, "centre_eV": -4.2, "lower_mark_eV": -5.5, "upper_mark_eV": -2.8}, "Te 5s": {"electrons_per_atom": 1.9, "centre_eV": -11.54, "lower_mark_eV": -11.8, "upper_mark_eV": -6.7}, "Te 5p": {"electrons_per_atom": 4.7, "centre_eV": -3.0, "lower_mark_eV": -5.7, "upper_mark_eV": -0.6}, "S 3p": {"electrons_per_atom": 4.9, "centre_eV": -3.39, "lower_mark_eV": -6.0, "upper_mark_eV": -1.0}}, "shares_within_0.3_eV_of_the_valence_band_top_percent": {"Te 5p": 43, "Ag 4d": 27, "S 3p": 17, "the rest": 12}, "shares_within_0.3_eV_of_the_conduction_band_bottom_percent": {"S 3p": 17, "Ag 4d": 15, "Te 5p": 12, "Te 5s": 7, "the rest": 48}, "shares_of_the_highest_filled_state_percent": {"Te 5p": 41, "Ag 4d": 29, "S 3p": 15, "the rest": 15}, "shares_of_the_lowest_empty_state_percent": {"Ag 4d": 17, "S 3p": 13, "Te 5s": 9, "Te 5p": 8, "the rest": 53}}, "structure": {"cell": {"a": 14.929, "b": 7.002, "c": 9.158, "beta": 124.72}, "sites": [["Ag", "8f", 0.0924, 0.233, 0.1995], ["Ag", "8f", 0.1076, 0.461, 0.928], ["Ag", "8f", 0.1347, 0.1323, 0.5743], ["Te", "4e", 0, 0.929, 0.25], ["S", "8f", 0.1808, 0.4579, 0.7389]], "relaxed_in": "r²SCAN", "starting_structure": "a calculated one from the Alexandria database"}, "ground_state": {"method": "r²SCAN", "program": "our DFT code", "energy_above_hull_meV_per_atom": 29, "magnetic_order": "none"}, "notes_on_the_results": {"notes": ["The rest of the states lies in shells that aren't named, such as most elements' outer s, or in no orbital, as between the atoms. At the conduction-band bottom it is so large that the named shells are a poor description. Most metals' empty p shells aren't projected on, so their neighbours' counts and shares take in part of that weight."]}, "run_times": {"this_property": ["Our DFT code, r²SCAN single point with density of states (18 atoms, 6×6×6 k-mesh, 10×10×10 k-mesh for the density of states): 1.7 min on 16 vCPUs (AMD EPYC)."]}}